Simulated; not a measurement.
{"material": "amorphous Ta₀.₉Sc₀.₁O₂.₄ on monolayer WS₂", "family": "amorphous insulators on monolayer channels", "design": {"channel": "WS2", "host": "Ta", "guest": "Sc", "share": 0.1, "nitrogen": 0}, "what": "band alignment of amorphous Ta₀.₉Sc₀.₁O₂.₄ and monolayer WS₂, as the mean of 16 stacks", "method": "A stack is periodic, with one perfect trigonal prismatic sheet of 12 formula units between the two faces of a film of the insulator. The film was melted and quenched alone by the learned potential PET-MAD, with every mass set to 25 u, and four hydrogens on each face, which extra anions balance (two H₂O in an oxide). Restraints kept it within 21 Å, the anions apart, and each hydrogen on an anion near its face. That potential, with D3's dispersion, laid the sheet on the film and set the stack's height. Then r²SCAN+rVV10 relaxed its atoms for up to about eight steps at Γ, and r²SCAN at one other k-point lined up the sheet and the film's middle by the potentials at their atoms. The insulator's edges are medians over 6 cells of the glass alone, which PET-MAD quenched and r²SCAN relaxed. They are from PBE0 with 1/ε∞ of exact exchange, in one snapshot of PET-MAD's zero-point and 300 K vibrations. The sheet is cut from the 2H crystal, as r²SCAN+rVV10 relaxes that. Its edges are the free sheet's in HSE06, each moved as spin–orbit coupling moves r²SCAN's. The code is our DFT code, but for the crystal, the spin–orbit shifts and the glass's ε∞, which are VASP's. The optical permittivity is from r²SCAN in VASP.", "check_against_measurements": {"summary": "This method failed its check, against 20 barriers for holes by photoemission on MoS₂ and WS₂ of one or more layers. A change of insulator was 1.31 eV off (root mean square), where 0.5 was allowed and predicting no change gives 1.28. The values were 1.0 eV off, and the worst, one each of TiO₂ and ZnO, 2.5 eV. Three changes of channel on silica were 0.95 eV off, against 0.57. Six conduction edges by internal photoemission were from 0.4 eV too low to 1.4 eV too high. These figures are from before hydrogen was tethered to the anions in the melt. The channel's gap, which the barrier for electrons subtracts, is unchecked, as are the density, the permittivity and the bonds.", "properties": {}}, "caveats": ["The barriers rest on the dipoles of the film's faces, which the potential and the assumed amount of hydrogen set, and the standard errors leave that out. The potential feels no long-range field, and nothing keeps a film unpolarised. So a stack's barriers are for the film's middle, between faces whose own can differ by 2 eV. An insulator that is grown on a sheet may meet it quite differently, and its screening of the sheet's gap isn't included.", "A stack has a gap if r²SCAN gives it over 0.3 eV at its one k-point. The others are averaged in, and the mean is unsound if they are the majority.", "By our own rule, a cell is partly crystallised if its cations' strongest Bragg peak is over half a perfect crystal's. Glassy ones have 0.15 to 0.4 of it, and some lie between.", "The hybrid's gaps of these glasses can miss those of real films by about 2 eV either way. Silica's is 9.9 eV against a measured 8.9 (Afanas'ev and Stesmans, 2000).", "The quick quench leaves defects in some films, such as molecules of water, or silicon with under four anions."], "percent_of_stacks_with_a_gap": 100.0, "channel_gap_ev": 2.09, "values": {"electron_barrier_ev": 0.782, "hole_barrier_ev": 2.702, "insulator_gap_ev": 5.574, "density_g_cm3": 6.589, "optical_permittivity": 3.896}, "standard_errors_of_sampling": {"electron_barrier_ev": 0.097, "hole_barrier_ev": 0.094, "insulator_gap_ev": 0.11, "density_g_cm3": 0.109, "optical_permittivity": 0.059}, "standard_deviation_between_stacks_ev": 0.289, "with_the_glass_edges_from": {"r2scan": {"electron_barrier_ev": 0.144, "hole_barrier_ev": 1.753}, "hse06": {"electron_barrier_ev": 0.53, "hole_barrier_ev": 2.418}, "dielectric_dependent_pbe0_at_rest": {"electron_barrier_ev": 0.918, "hole_barrier_ev": 2.824}}, "partly_crystallised_but_counted_with_the_rest": {"stacks": "0 of 16", "cells_of_the_glass": "0 of 6"}, "estimate_for_four_sheets": {"how": "No such stack was calculated. Four free sheets' edges are placed by the potentials at their outermost sheet's atoms, in the monolayer's line-up. They are from a 6×6 k-mesh, which can widen the gap by about 0.1 eV.", "electron_barrier_ev": 0.817, "hole_barrier_ev": 3.083, "channel_gap_ev": 1.674}, "definitions": "The barrier for holes is the channel's valence edge less the insulator's, and that for electrons is the insulator's conduction edge less the channel's. By our own rule, the glass's valence edge passes over one filled level for every 20 anions, which in oxides usually puts it 0.2 to 0.7 eV under the highest, and with nitrogen can put it further. Its conduction edge passes over up to as many empty levels that are spread over fewer than ten atoms.", "run_times": ["r²SCAN and HSE06 on the channel in our DFT code, 2 runs (3 to 12 atoms): 22 to 28 s each on 16 vCPUs (AMD EPYC, Intel Xeon).", "melt, quench and vibrations of the glass with PET-MAD, 6 runs (102 atoms): 1,667 to 2,326 s each on 4 vCPUs (AMD EPYC).", "r²SCAN relaxation of the glass in our DFT code, 6 runs (102 atoms): 134 to 610 s each on 16 vCPUs (AMD EPYC, Intel Xeon).", "levels of the glass in our DFT code, once with HSE06 and twice with dielectric-dependent PBE0, 6 runs (102 atoms): 219 to 523 s each on 16 vCPUs (AMD EPYC, Intel Xeon).", "melt and quench of the film with PET-MAD, 16 runs (121 atoms): 1,872 to 2,459 s each on 4 vCPUs (AMD EPYC).", "relaxation of the sheet on the film with PET-MAD and D3, 16 runs (157 atoms): 323 to 616 s each on 4 vCPUs (AMD EPYC).", "r²SCAN+rVV10 relaxation of the stack in our DFT code, 16 runs (157 atoms): 62 to 310 s each on 16 vCPUs (AMD EPYC, Intel Xeon)."]}